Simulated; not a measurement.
{"formula": "Zr6NiAu2", "space_group": "P-62m", "property": "orbital make-up of the electronic states", "method": {"name": "r²SCAN, with Löwdin's projections of the states", "program": "our DFT code", "known_error": "In our tests on 61 crystals, our DFT code and VASP agreed within 0.05 eV on a centre and 1 point on a share nine times in ten, but another choice of orbitals often changes a share by 10 to 60% of itself, and typically moves a centre by 0.1 eV, or by 0.3 for an early metal's d and 0.7 for a metal's p."}, "notes": ["Our DFT code projects the states on free atoms' orbitals, made orthogonal by Löwdin's method, and our own script averages over energy, so counts and shares are approximate.", "A shell's centre is the mean energy of the middle 80% of its filled states, over all its element's atoms, and its marks are the means around their 10% and 90% points. Its count includes its share of the bonds, so a formally empty shell has one too.", "Energies are from the Fermi level, and states are counted down to −12 eV, or −17 for Zr 4d. A shell may have gaps between its marks, so its centre is a mean and needn't be a level. Weight in a distant band can pull a mark far out, and the centre too.", "Densities of states are of both spins, and are converged to about 5%, except beside narrow peaks and in dips. Those at the Fermi level are averaged over about 0.1 eV, so beside a steep edge they take in its tail.", "The rest of the states lies in shells that aren't named, such as most elements' outer s, or in no orbital, as between the atoms. Most metals' empty p shells aren't projected on, so their neighbours' counts and shares take in part of that weight.", "These states are calculated without spin–orbit coupling, which would split Au 5d."], "values": {"filled_shells": {"Zr 4d": {"electrons_per_atom": 3.1, "centre_eV": -1.63, "lower_mark_eV": -4.7, "upper_mark_eV": -0.2}, "Ni 3d": {"electrons_per_atom": 8.7, "centre_eV": -2.84, "lower_mark_eV": -3.3, "upper_mark_eV": -1.6}, "Au 5d": {"electrons_per_atom": 9.5, "centre_eV": -5.28, "lower_mark_eV": -5.7, "upper_mark_eV": -4.2}}, "states_at_the_fermi_level_per_eV_per_atom": 1.33, "mean_states_per_eV_per_atom_in_ranges_from_the_fermi_level": {"−1.5 to 0 eV": 1.01, "−0.3 to 0 eV": 1.13, "0 to 0.3 eV": 1.15, "0 to 1.5 eV": 1.01}, "shares_at_the_fermi_level_percent": {"Zr 4d": 74, "Ni 3d": 4, "Au 5d": 3, "the rest": 19}, "states_at_the_fermi_level_per_eV_per_atom_of_its_element": {"Zr 4d": 1.47, "Ni 3d": 0.46, "Au 5d": 0.18}}, "structure": {"cell": {"a": 7.919, "c": 3.36}, "sites": [["Zr", "3f", 0.4017, 0, 0], ["Zr", "3g", 0.7536, 0, 0.5], ["Ni", "1a", 0, 0, 0], ["Au", "2d", "1/3", "2/3", 0.5]], "relaxed_in": "r²SCAN", "starting_structure": "a calculated one from the Alexandria database"}, "ground_state": {"method": "r²SCAN", "program": "our DFT code", "energy_above_hull_meV_per_atom": 61, "magnetic_order": "none"}, "notes_on_the_results": {"notes": ["Within 1.5 eV of the Fermi level the density of states, per eV and atom and averaged over about 0.1 eV, is highest (1.59) at −0.65 eV. It stays above half of that from −1.18 to +1.03 eV. Within 1.5 eV of the Fermi level it is lowest (0.41) at −1.40 eV."]}, "run_times": {"this_property": ["Our DFT code, r²SCAN single point with density of states (9 atoms, 275 k-points, 2,000-point k-mesh for the density of states): 25 s on 16 vCPUs (AMD EPYC)."]}}